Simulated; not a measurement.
{"formula": "WO3", "space_group": "Pbcn", "property": "a calculation that gave no result", "of": {"calculation": "the vibrations' shifts with pressure"}, "method": {"name": "the vibrations' shifts with pressure, for the crystal as relaxed in r²SCAN", "program": "dft"}, "notes": ["The remaining notes are on the crystal's structure and ground state.", "A measured crystal that otherwise matches it is reported with a distortion to a lower symmetry, which the calculated one lacks.", "The gap in r²SCAN is typically 20 to 30% too narrow, by our tests."], "caution": "Some of these results are doubtful; see the notes after them.", "structure": {"cell": {"a": 7.338, "b": 7.769, "c": 7.58}, "sites": [["W", "8d", 0.2482, 0.2181, 0.0279], ["O", "8d", 0.0004, 0.2206, 0.9655], ["O", "8d", 0.2144, 0.2424, 0.2594], ["O", "8d", 0.2181, 0.4948, 0.0122]], "relaxed_in": "r²SCAN", "starting_structure": "a calculated one from the Materials Project"}, "ground_state": {"method": "r²SCAN", "program": "dft", "energy_above_hull_meV_per_atom": 0, "magnetic_order": "none"}, "notes_on_the_results": {"notes": ["No shifts with pressure are given, since the cell's shape doesn't follow smoothly."]}, "run_times": {"this_calculation": ["r²SCAN relaxation in a fixed cell, 8 runs (32 atoms, 96 k-points): from 16 s (3 steps) to 56 s (6 steps) on 16 vCPUs, summing to 4.5 min."]}}